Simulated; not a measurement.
{"formula": "C7H4N2O2Se", "space_group": "P2_1", "property": "electric field gradients and quadrupole couplings", "method": {"name": "r²SCAN+rVV10", "program": "dft", "known_error": "In our tests on 74 crystals, 83 quadrupole couplings of various elements lay typically 10% from the measured ones, and within 25% four times in five, though small ones can be far off."}, "notes": ["The gradients are for atoms at rest. Vzz is the tensor's principal value of largest size. A coupling is the size of eQVzz/h, for the isotope's tabulated quadrupole moment Q (Stone, IAEA, INDC(NDS)-0833, 2021). A site's number counts its element's sites in the structure's order.", "Our tests had no ²H, and no ¹⁴N in a molecule. Where water or a CH₃, NH₃ or NH₄ group turns, a measured coupling is an average, and can be far smaller."], "caution": "Some of these results are doubtful; see the notes after them.", "structure": {"cell": {"a": 3.828, "b": 6.843, "c": 14.364, "beta": 98.74}, "sites": [["C", "2a", -0.0223, -0.001, 0.2552], ["C", "2a", -0.0067, 1, 0.1589], ["C", "2a", 0.1066, 0.8429, 0.3119], ["C", "2a", 0.1418, 0.8432, 0.119], ["C", "2a", 0.2564, 0.6826, 0.2732], ["C", "2a", 0.2722, 0.6865, 0.1761], ["C", "2a", 0.324, 0.5548, 0.4594], ["H", "2a", 0.1126, 0.622, 0.8843], ["H", "2a", 0.1384, 0.6203, 0.7122], ["H", "2a", 0.0881, 0.8483, 0.3862], ["H", "2a", 0.1647, 0.8392, 0.0449], ["O", "2a", 0.4567, 0.5325, 0.0492], ["O", "2a", 0.4439, 0.8912, 0.8144], ["N", "2a", 0.2596, 0.6031, 0.5323], ["N", "2a", 0.4353, 0.5285, 0.1333], ["Se", "2a", 0.4404, 0.4612, 0.3462]], "relaxed_in": "r²SCAN+rVV10", "starting_structure": "a measured one from the Crystallography Open Database"}, "values": {"sites": {"C1": {"Vzz_1e21_V_per_m2": 3.96, "asymmetry": 0.08}, "C2": {"Vzz_1e21_V_per_m2": 3.21, "asymmetry": 0.1}, "C3": {"Vzz_1e21_V_per_m2": 2.72, "asymmetry": 0.46}, "C4": {"Vzz_1e21_V_per_m2": 3.4, "asymmetry": 0.41}, "C5": {"Vzz_1e21_V_per_m2": -2.56, "asymmetry": 0.32}, "C6": {"Vzz_1e21_V_per_m2": 2.6, "asymmetry": 0.83}, "C7": {"Vzz_1e21_V_per_m2": -3.12, "asymmetry": 0.07}, "H1": {"Vzz_1e21_V_per_m2": 2.88, "asymmetry": 0.05, "isotope": "2H", "quadrupole_coupling_size_MHz": 0.199, "highest_NQR_line_MHz": 0.151}, "H2": {"Vzz_1e21_V_per_m2": 2.88, "asymmetry": 0.03, "isotope": "2H", "quadrupole_coupling_size_MHz": 0.199, "highest_NQR_line_MHz": 0.151}, "H3": {"Vzz_1e21_V_per_m2": 2.82, "asymmetry": 0.07, "isotope": "2H", "quadrupole_coupling_size_MHz": 0.195, "highest_NQR_line_MHz": 0.15}, "H4": {"Vzz_1e21_V_per_m2": 2.85, "asymmetry": 0.05, "isotope": "2H", "quadrupole_coupling_size_MHz": 0.197, "highest_NQR_line_MHz": 0.15}, "O1": {"Vzz_1e21_V_per_m2": -21.9, "asymmetry": 0.71, "isotope": "17O", "quadrupole_coupling_size_MHz": 13.6, "highest_NQR_line_MHz": 3.77}, "O2": {"Vzz_1e21_V_per_m2": -19.4, "asymmetry": 0.94, "isotope": "17O", "quadrupole_coupling_size_MHz": 12.0, "highest_NQR_line_MHz": 3.21}, "N1": {"Vzz_1e21_V_per_m2": -8.19, "asymmetry": 0.35, "Vzz_axis": "towards a neighbouring C", "isotope": "14N", "quadrupole_coupling_size_MHz": 4.05, "highest_NQR_line_MHz": 3.39}, "N2": {"Vzz_1e21_V_per_m2": -2.33, "asymmetry": 0.46, "Vzz_axis": "at 57° to its shortest bond (to O)", "isotope": "14N", "quadrupole_coupling_size_MHz": 1.15, "highest_NQR_line_MHz": 0.997}, "Se": {"Vzz_1e21_V_per_m2": -60.5, "asymmetry": 0.76}}}, "ground_state": {"method": "r²SCAN+rVV10", "program": "dft", "energy_above_hull_meV_per_atom": 512, "magnetic_order": "none"}, "notes_on_the_results": {"notes": ["By Löwdin's projections, N1's p orbital along the axis of Vzz holds 1.49 electrons, and the two across it 1.11 each on average; N2's p orbital along the axis of Vzz holds 1.12 electrons, and the two across it 1.07 each on average. These counts move charge from anions to cations, so they compare only between sites with like neighbours, and to about 0.03 electron. In our tests such counts followed large changes of a gradient, but not always those of about 10%.", "Where the asymmetry is near 1, Vzz's sign and axis say little.", "The remaining notes are on the crystal's structure and ground state.", "Its volume ends 7% smaller than in the measured structure from which it began. The calculation leaves out thermal and zero-point expansion.", "In our tests on crystals of molecules, so narrow a gap in r²SCAN+rVV10 was typically 25 to 40% narrower than HSE06's, which may itself be too narrow."]}, "run_times": {"this_property": ["r²SCAN+rVV10 single point with electric field gradients (32 atoms, 112 k-points): 20 s on 16 vCPUs (Intel Xeon).", "r²SCAN+rVV10 single point (32 atoms, 112 k-points): 29 s on 16 vCPUs (Intel Xeon).", "Together these used 13 vCPU-minutes."]}}